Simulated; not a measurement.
{"material": "amorphous SiO₂/largely crystalline HfO₂ with an oxide layer of 75% Sr and 25% B", "family": "dipole layers between amorphous silica and largely crystalline hafnia", "design": {"dopant": "B", "codopant": "Sr", "share": 75}, "added_cations_1e14_per_cm2": {"B": 1.81, "Sr": 5.44}, "method": "Learned potentials made this structure. NEP89 quenched the two films, and PET-MAD relaxed them, and then, with every mass set to 25 u, melted the middle of the stack at 5000 K, held it at 3200 K for 4.5 ps, cooled it to 1400 K in 9 ps and then to 100 K, and relaxed it. r²SCAN at 500 eV (PAW, Γ point, dipole correction) then relaxed it for up to 12 steps, towards 0.12 eV/Å. Atoms tagged 0 stayed where the potentials put them, and those tagged 2 moved as one body. The undoped stacks' and crystalline oxides' values were calculated beforehand in the DFT code, with the same PAW files. A threshold shift is the vacuum step of a blank, which is the same stack with a layer of HfO₂, less this stack's.", "check_against_measurements": "This method missed its check: for six elements, differences between mean shifts were 0.32 V off, where 0.25 was allowed and predicting no change gives 0.44. That supports a large change's direction, and not its size. The other quantities are unchecked. No measured shift was compared for B. Measured with Sr alone, in other stacks: the most negative of five caps of unknown dose (Kirsch et al., Applied Physics Letters, 2008), whose shifts were 0.25 to 0.6 V in size (Sivasubramani et al., VLSI Symposium 2007).", "limits": "There is no silicon channel, gate metal or fixed charge, and the layer was put at the interface by hand. The potentials have no explicit long-range electrostatics. PET-MAD's energies favour large dipoles more than r²SCAN's do, so it probably exaggerates differences between layers. The slab's free faces can set its gap. The melt's height is fixed by an assumed volume for each oxide, which the added thickness mostly repeats.", "note": "This is one small glass. Its step scatters from glass to glass by 0.6 to 1.2 V, depending on the layer, so only the mean of many is a prediction. A state's shares are as the DFT code divides it among the atoms, and another division would give other shares.", "zero_of_the_shifts": "The blank only adds HfO₂ to HfO₂, which should shift nothing, yet its vacuum step lies 0.26 ± 0.05 V from that of the stack with no layer, for an unknown cause. So the zero of these shifts is unsure by about that much, and those from the blank were mostly more negative than the measured ones.", "threshold_shift_of_all_cells_V": {"mean": -0.932, "standard_error": 0.089, "cells": 127, "mean_from_the_stack_with_no_layer": -0.661}, "r2SCAN": {"vacuum_step_hafnia_less_silica_eV": -0.259, "slab_gap_eV": 4.231, "highest_filled_state_shares": {"Si": 0.03, "O": 0.94, "Hf": 0.0, "Sr": 0.03, "B": 0.0}, "lowest_empty_state_shares": {"Si": 0.0, "O": 0.48, "Hf": 0.51, "Sr": 0.01, "B": 0.0}, "threshold_shift_V": -0.137, "largest_force_left_eV_per_angstrom": 0.102, "dopants": {"B": {"effective_coordination_number": 2.96, "oxygen_bond_angstrom": 1.368, "share_of_its_oxygens_on_Si": 0.33, "share_of_its_oxygens_on_Hf": 0.67}, "Sr": {"effective_coordination_number": 5.91, "oxygen_bond_angstrom": 2.576, "share_of_its_oxygens_on_Si": 0.62, "share_of_its_oxygens_on_Hf": 0.5}}, "Si_O_Si_bridges": 41, "oxygens_on_one_Si": 14, "O_O_bonds": 0}, "structure_from_the_learned_potentials": {"cell_angstrom": [10.5, 10.5, 30.0], "elements": "Si O O Si Si Si Si O O Si Si O Si O O O O O O Si O O Si O O O O Si O Si O Si O O O O O O Si O O O Si O Si O Si Si O Si O Si Si O O Si O O O O O O O Si O Si O O O O O O O O O O Hf O O O O O O Hf Hf O Hf Hf Hf Hf O Hf O O Hf Hf Hf O O O O O O Hf Hf O O O O O O O Hf O O Hf O O O O O Hf O Hf O O O O O O O Hf O Hf O Hf Hf O O O Hf O Hf Hf O Sr B O Sr O Sr O Sr B Sr O O Sr O O O", "tags": "11100111110010101000110110011010100010101011100001110010100110110111010111121121121111111211121121112122112111212211122121112212122112112111221111111111111111111", "positions_angstrom": [[3.249, 10.151, 17.018], [4.036, 4.427, 10.77], [2.943, 8.171, 11.748], [3.596, 3.694, 6.665], [5.059, 10.08, 8.485], [9.028, 3.733, 12.132], [0.971, 6.135, 14.619], [8.444, 0.559, 14.716], [2.489, 0.435, 15.765], [1.638, 7.226, 11.641], [6.963, 6.134, 8.252], [6.933, 4.547, 8.543], [0.472, 9.789, 10.893], [4.485, 0.013, 5.274], [8.039, 3.45, 10.862], [4.47, 0.942, 7.789], [10.335, 10.283, 12.34], [0.477, 1.61, 7.932], [4.698, 9.013, 7.337], [1.615, 8.083, 7.124], [5.235, 3.483, 12.99], [10.198, 5.806, 9.375], [4.222, 6.594, 6.618], [1.95, 10.415, 10.782], [10.388, 4.33, 11.476], [10.227, 4.294, 7.274], [6.672, 10.283, 8.651], [4.41, 8.802, 11.267], [3.512, 1.284, 12.648], [5.058, 1.201, 6.272], [8.528, 4.442, 13.46], [3.952, 9.093, 5.873], [10.011, 10.402, 9.757], [4.401, 7.62, 5.337], [2.312, 8.982, 5.915], [0.42, 6.954, 7.051], [1.154, 6.848, 13.133], [8.428, 6.353, 7.55], [4.243, 3.229, 9.708], [5.656, 6.439, 7.36], [0.489, 8.183, 10.971], [4.059, 3.789, 8.212], [2.592, 1.311, 11.37], [3.244, 2.027, 10.083], [7.22, 3.259, 9.48], [4.502, 2.638, 5.821], [7.608, 0.792, 7.752], [0.862, 3.185, 7.749], [8.03, 2.126, 8.624], [6.669, 6.914, 11.174], [1.18, 8.263, 20.429], [0.721, 4.876, 10.21], [9.959, 5.845, 7.79], [2.048, 3.235, 6.649], [7.513, 7.557, 12.355], [10.395, 0.1, 8.186], [7.236, 6.905, 9.646], [1.39, 3.783, 9.176], [3.802, 5.15, 6.016], [4.412, 9.764, 9.927], [5.02, 9.467, 12.564], [8.996, 0.065, 7.323], [0.796, 1.224, 14.357], [4.86, 4.786, 12.129], [0.916, 9.347, 7.925], [0.149, 1.304, 12.838], [5.769, 2.63, 9.913], [5.184, 7.479, 10.835], [6.688, 1.162, 6.436], [1.842, 5.9, 10.768], [2.917, 7.122, 7.533], [1.212, 2.054, 11.891], [4.031, 5.98, 19.149], [1.45, 3.794, 19.966], [3.266, 3.625, 17.579], [6.782, 0.367, 24.726], [4.822, 4.829, 17.594], [1.056, 1.814, 17.691], [8.712, 6.143, 23.085], [6.482, 2.133, 17.112], [4.428, 9.309, 16.299], [9.976, 4.103, 22.344], [4.225, 5.814, 13.203], [7.726, 2.896, 18.573], [8.583, 8.36, 18.982], [10.099, 6.82, 15.26], [2.626, 2.254, 18.85], [5.509, 6.946, 20.145], [0.11, 2.472, 21.305], [5.309, 5.943, 23.595], [9.104, 7.636, 20.898], [5.596, 2.37, 21.717], [6.61, 8.625, 20.782], [3.622, 9.535, 23.553], [5.742, 10.297, 19.923], [10.332, 6.038, 21.797], [7.648, 7.721, 22.379], [5.234, 6.429, 16.368], [6.433, 1.751, 19.857], [0.683, 9.454, 15.238], [6.694, 4.945, 24.569], [9.134, 4.052, 17.522], [0.414, 7.644, 22.849], [5.542, 9.986, 23.535], [2.67, 7.74, 19.333], [6.311, 6.162, 21.798], [7.456, 2.81, 22.636], [3.993, 0.124, 20.822], [4.663, 8.576, 18.95], [3.996, 2.86, 20.424], [2.034, 2.606, 22.47], [1.543, 6.515, 18.173], [2.786, 0.678, 22.298], [6.107, 8.014, 23.705], [6.346, 4.352, 18.722], [5.873, 8.148, 17.164], [9.592, 5.265, 20.098], [6.427, 0.399, 21.918], [4.668, 4.23, 22.572], [9.292, 10.008, 20.05], [3.555, 6.675, 24.097], [2.877, 4.127, 21.574], [2.2, 9.076, 17.723], [10.196, 0.697, 18.611], [8.59, 9.401, 22.996], [9.934, 0.935, 22.44], [7.134, 8.79, 15.763], [8.946, 2.53, 24.675], [8.727, 1.35, 17.415], [1.882, 5.769, 22.063], [4.502, 1.421, 23.122], [0.003, 5.118, 18.494], [5.73, 1.394, 15.117], [8.224, 1.059, 23.556], [6.992, 9.74, 18.234], [10.27, 9.356, 21.736], [8.348, 4.186, 23.77], [9.335, 2.299, 19.776], [1.306, 1.072, 20.291], [3.775, 7.559, 21.237], [2.505, 7.802, 22.853], [1.5, 9.733, 22.601], [7.327, 0.323, 16.204], [0.584, 7.887, 16.786], [6.325, 5.382, 11.658], [3.764, 7.98, 14.207], [5.795, 2.463, 15.965], [2.047, 6.935, 15.567], [6.619, 5.531, 14.269], [9.341, 2.217, 12.76], [5.928, 1.22, 12.635], [3.803, 0.714, 18.097], [8.97, 8.705, 13.899], [1.289, 0.135, 15.148], [9.685, 2.996, 15.372], [1.071, 4.539, 14.693], [9.613, 6.92, 17.959], [3.186, 3.08, 14.41], [5.356, 3.74, 15.795], [6.901, 7.108, 18.64], [9.876, 9.383, 17.654]]}, "structure_after_r2SCAN": {"cell_angstrom": [10.5, 10.5, 30.0], "elements": "Si O O Si Si Si Si O O Si Si O Si O O O O O O Si O O Si O O O O Si O Si O Si O O O O O O Si O O O Si O Si O Si Si O Si O Si Si O O Si O O O O O O O Si O Si O O O O O O O O O O Hf O O O O O O Hf Hf O Hf Hf Hf Hf O Hf O O Hf Hf Hf O O O O O O Hf Hf O O O O O O O Hf O O Hf O O O O O Hf O Hf O O O O O O O Hf O Hf O Hf Hf O O O Hf O Hf Hf O Sr B O Sr O Sr O Sr B Sr O O Sr O O O", "tags": "11100111110010101000110110011010100010101011100001110010100110110111010111121121121111111211121121112122112111212211122121112212122112112111221111111111111111111", "positions_angstrom": [[3.2, 10.315, 16.923], [4.003, 4.398, 10.76], [2.936, 8.184, 11.744], [3.596, 3.694, 6.665], [5.059, 10.08, 8.485], [9.032, 3.787, 12.092], [0.926, 6.22, 14.592], [8.355, 0.669, 14.617], [2.438, 0.574, 15.668], [1.63, 7.245, 11.611], [6.963, 6.134, 8.252], [6.933, 4.547, 8.543], [0.465, 9.792, 10.868], [4.485, 0.013, 5.274], [8.065, 3.512, 10.816], [4.47, 0.942, 7.789], [10.315, 10.314, 12.297], [0.477, 1.61, 7.932], [4.698, 9.013, 7.337], [1.615, 8.083, 7.124], [5.231, 3.482, 12.956], [10.197, 5.809, 9.372], [4.222, 6.594, 6.618], [1.946, 10.401, 10.737], [10.416, 4.373, 11.481], [10.227, 4.294, 7.274], [6.672, 10.283, 8.651], [4.395, 8.807, 11.25], [3.472, 1.298, 12.604], [5.058, 1.201, 6.272], [8.521, 4.488, 13.419], [3.952, 9.093, 5.873], [9.988, 10.41, 9.746], [4.401, 7.62, 5.337], [2.312, 8.982, 5.915], [0.42, 6.954, 7.051], [1.11, 6.865, 13.08], [8.428, 6.353, 7.55], [4.246, 3.211, 9.699], [5.656, 6.439, 7.36], [0.487, 8.191, 10.92], [4.059, 3.789, 8.212], [2.575, 1.307, 11.312], [3.252, 1.993, 10.024], [7.221, 3.264, 9.47], [4.502, 2.638, 5.821], [7.608, 0.792, 7.752], [0.862, 3.185, 7.749], [8.03, 2.126, 8.624], [6.632, 6.92, 11.147], [1.098, 8.487, 20.32], [0.74, 4.896, 10.2], [9.959, 5.845, 7.79], [2.048, 3.235, 6.649], [7.449, 7.565, 12.346], [10.395, 0.1, 8.186], [7.235, 6.92, 9.635], [1.39, 3.783, 9.176], [3.802, 5.15, 6.016], [4.4, 9.776, 9.917], [5.024, 9.468, 12.54], [8.996, 0.065, 7.323], [0.765, 1.322, 14.254], [4.844, 4.779, 12.103], [0.916, 9.347, 7.925], [0.124, 1.355, 12.745], [5.777, 2.629, 9.909], [5.157, 7.49, 10.782], [6.688, 1.162, 6.436], [1.866, 5.931, 10.723], [2.917, 7.122, 7.533], [1.179, 2.059, 11.757], [3.961, 6.168, 19.034], [1.364, 3.996, 19.844], [3.173, 3.794, 17.47], [6.684, 0.586, 24.619], [4.715, 5.013, 17.476], [0.99, 1.977, 17.574], [8.614, 6.363, 22.979], [6.423, 2.288, 17.031], [4.384, 9.478, 16.209], [9.878, 4.322, 22.238], [4.208, 5.822, 13.154], [7.642, 3.078, 18.473], [8.51, 8.552, 18.894], [10.052, 6.923, 15.2], [2.541, 2.436, 18.753], [5.426, 7.14, 20.045], [0.017, 2.696, 21.206], [5.211, 6.163, 23.489], [9.014, 7.84, 20.802], [5.496, 2.595, 21.616], [6.52, 8.83, 20.678], [3.524, 9.754, 23.447], [5.664, 10.508, 19.822], [10.231, 6.253, 21.702], [7.55, 7.941, 22.273], [5.173, 6.6, 16.247], [6.359, 1.97, 19.768], [0.621, 9.579, 15.156], [6.596, 5.164, 24.463], [9.056, 4.226, 17.418], [0.316, 7.864, 22.743], [5.444, 10.205, 23.429], [2.591, 7.934, 19.246], [6.221, 6.371, 21.694], [7.358, 3.029, 22.53], [3.913, 0.347, 20.72], [4.588, 8.764, 18.854], [3.896, 3.073, 20.32], [1.936, 2.826, 22.364], [1.45, 6.702, 18.116], [2.688, 0.898, 22.192], [6.009, 8.234, 23.599], [6.256, 4.536, 18.573], [5.807, 8.31, 17.078], [9.497, 5.456, 19.998], [6.329, 0.618, 21.812], [4.57, 4.45, 22.466], [9.208, 10.208, 19.948], [3.457, 6.894, 23.991], [2.781, 4.349, 21.467], [2.141, 9.253, 17.617], [10.126, 0.885, 18.519], [8.492, 9.62, 22.89], [9.836, 1.154, 22.334], [7.105, 8.922, 15.708], [8.848, 2.75, 24.568], [8.66, 1.524, 17.314], [1.784, 5.989, 21.957], [4.404, 1.64, 23.016], [-0.098, 5.305, 18.398], [5.636, 1.509, 15.072], [8.126, 1.279, 23.45], [6.908, 9.932, 18.136], [10.173, 9.58, 21.651], [8.25, 4.406, 23.664], [9.255, 2.488, 19.671], [1.223, 1.286, 20.193], [3.69, 7.754, 21.138], [2.407, 8.022, 22.747], [1.402, 9.953, 22.495], [7.265, 0.468, 16.131], [0.509, 8.048, 16.707], [6.295, 5.382, 11.601], [3.797, 7.973, 14.197], [5.713, 2.596, 15.9], [1.994, 7.06, 15.513], [6.607, 5.571, 14.232], [9.322, 2.262, 12.68], [5.912, 1.225, 12.623], [3.734, 0.901, 17.988], [8.885, 8.786, 13.859], [1.246, 0.247, 15.055], [9.676, 3.076, 15.332], [1.032, 4.627, 14.694], [9.52, 7.108, 17.861], [3.133, 3.109, 14.367], [5.26, 3.864, 15.716], [6.835, 7.298, 18.554], [9.805, 9.568, 17.56]]}, "run_times": ["melt and quench of 2 cells with the learned potential PET-MAD, 64 runs (161 atoms): 2,542 to 6,473 s each on 4 vCPUs (AMD EPYC, Intel Xeon).", "r²SCAN relaxation, 127 runs (161 atoms): 115 to 875 s each on 16 vCPUs (AMD EPYC, Intel Xeon).", "HSE06 single point, 4 runs (161 atoms): 391 to 465 s each on 16 vCPUs (AMD EPYC)."]}